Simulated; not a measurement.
{"formula": "CsRbZn2Sb2", "space_group": "P-3m1", "property": "orbital make-up of the electronic states", "method": {"name": "r²SCAN+rVV10, with Löwdin's projections of the states", "program": "our DFT code", "known_error": "In our tests on 61 crystals, our DFT code and VASP agreed within 0.05 eV on a centre and 1 point on a share nine times in ten, but another choice of orbitals often changes a share by 10 to 60% of itself, and typically moves a centre by 0.1 eV, or by 0.3 for an early metal's d and 0.7 for a metal's p."}, "notes": ["Our DFT code projects the states on free atoms' orbitals, made orthogonal by Löwdin's method, and our own script averages over energy, so counts and shares are approximate.", "A shell's centre is the mean energy of the middle 80% of its filled states, over all its element's atoms, and its marks are the means around their 10% and 90% points. Its count includes its share of the bonds, so a formally empty shell has one too.", "In our tests against measurement (in arXiv:1505.05245 and arXiv:2007.11150), r²SCAN put the d states of Zn and Cd 1.6 to 3.2 eV too high.", "Energies are from the valence-band top, and states are counted down to −17 eV. A shell may have gaps between its marks, so its centre is a mean and needn't be a level. Weight in a distant band can pull a mark far out, and the centre too.", "The shares of the highest filled and the lowest empty state are means over any states that are degenerate with them. Those within 0.3 eV can differ, since a flatter band nearby can outweigh that state.", "The empty d shell of Cs isn't projected on, so the other atoms' shares take in part of that weight.", "These states are calculated without spin–orbit coupling, which would split Cs 5p, Rb 4p and Sb 5p.", "The remaining notes are on the crystal's structure and ground state.", "Without spin–orbit coupling, a narrow gap in r²SCAN+rVV10 of a compound of Sb, Te, Hg or Tl can be too wide as well as too narrow.", "With spin–orbit coupling a gap in r²SCAN+rVV10 is usually too narrow, so it needn't be nearer the real one than the gap without."], "caution": "Some of these results are doubtful; see the notes after them.", "structure": {"cell": {"a": 4.535, "c": 11.541}, "sites": [["Cs", "1a", 0, 0, 0], ["Rb", "1b", 0, 0, 0.5], ["Zn", "2d", "1/3", "2/3", 0.2607], ["Sb", "2d", "1/3", "2/3", 0.7407]], "relaxed_in": "r²SCAN+rVV10", "starting_structure": "a calculated one from the Alexandria database"}, "values": {"filled_shells": {"Cs 5p": {"electrons_per_atom": 6.0, "centre_eV": -9.6, "lower_mark_eV": -10.0, "upper_mark_eV": -9.1}, "Rb 4p": {"electrons_per_atom": 6.0, "centre_eV": -11.9, "lower_mark_eV": -12.0, "upper_mark_eV": -11.8}, "Zn 3d": {"electrons_per_atom": 10.0, "centre_eV": -7.24, "lower_mark_eV": -7.4, "upper_mark_eV": -7.0}, "Sb 5s": {"electrons_per_atom": 1.8, "centre_eV": -8.94, "lower_mark_eV": -10.0, "upper_mark_eV": -5.3}, "Sb 5p": {"electrons_per_atom": 4.6, "centre_eV": -1.85, "lower_mark_eV": -4.7, "upper_mark_eV": -0.7}}, "shares_within_0.3_eV_of_the_valence_band_top_percent": {"Sb 5p": 87, "Zn 3d": 3, "the rest": 10}, "shares_within_0.3_eV_of_the_conduction_band_bottom_percent": {"Sb 5p": 4, "Sb 5s": 1, "the rest": 95}, "shares_of_the_highest_filled_state_percent": {"Sb 5p": 88, "Zn 3d": 3, "the rest": 9}, "shares_of_the_lowest_empty_state_percent": {"Sb 5p": 1, "the rest": 99}}, "ground_state": {"method": "r²SCAN+rVV10", "program": "our DFT code", "energy_above_hull_meV_per_atom": 0, "magnetic_order": "none"}, "notes_on_the_results": {"notes": ["The highest energy at which Cs 5p holds most of the states is −9.34 eV, with no empty range between that and the next filled states. The highest energy at which Rb 4p holds most of the states is −11.79 eV, and the next band begins 1.30 eV above that.", "The rest of the states lies in shells that aren't named, such as most elements' outer s, or in no orbital, as between the atoms. At the conduction-band bottom it is so large that the named shells are a poor description. Most metals' empty p shells aren't projected on, so their neighbours' counts and shares take in part of that weight."]}, "run_times": {"this_property": ["Our DFT code, r²SCAN+rVV10 single point with density of states (6 atoms, 192 k-points, 980-point k-mesh for the density of states): 13 s on 16 vCPUs (Intel Xeon)."]}}